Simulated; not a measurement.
{"material": "amorphous SiO₂/largely crystalline HfO₂ with an oxide layer of 75% Lu and 25% Ba", "family": "dipole layers between amorphous silica and largely crystalline hafnia", "design": {"dopant": "Lu", "codopant": "Ba", "share": 25}, "added_cations_1e14_per_cm2": {"Ba": 1.81, "Lu": 5.44}, "method": "Learned potentials made this structure. NEP89 quenched the two films, and PET-MAD relaxed them, and then, with every mass set to 25 u, melted the middle of the stack at 5000 K, held it at 3200 K for 4.5 ps, cooled it to 1400 K in 9 ps and then to 100 K, and relaxed it. r²SCAN at 500 eV (PAW, Γ point, dipole correction) then relaxed it for up to 12 steps, towards 0.12 eV/Å. Atoms tagged 0 stayed where the potentials put them, and those tagged 2 moved as one body. The undoped stacks' and crystalline oxides' values were calculated beforehand in the DFT code, with the same PAW files. A threshold shift is the vacuum step of a blank, which is the same stack with a layer of HfO₂, less this stack's.", "check_against_measurements": "This method missed its check: for six elements, differences between mean shifts were 0.32 V off, where 0.25 was allowed and predicting no change gives 0.44. That supports a large change's direction, and not its size. The other quantities are unchecked. No measured shift was compared for Ba. No measured shift was compared for Lu.", "limits": "There is no silicon channel, gate metal or fixed charge, and the layer was put at the interface by hand. The potentials have no explicit long-range electrostatics. PET-MAD's energies favour large dipoles more than r²SCAN's do, so it probably exaggerates differences between layers. The slab's free faces can set its gap. The melt's height is fixed by an assumed volume for each oxide, which the added thickness mostly repeats.", "note": "This is one small glass. Its step scatters from glass to glass by 0.6 to 1.2 V, depending on the layer, so only the mean of many is a prediction. A state's shares are as the DFT code divides it among the atoms, and another division would give other shares.", "zero_of_the_shifts": "The blank only adds HfO₂ to HfO₂, which should shift nothing, yet its vacuum step lies 0.26 ± 0.05 V from that of the stack with no layer, for an unknown cause. So the zero of these shifts is unsure by about that much, and those from the blank were mostly more negative than the measured ones.", "threshold_shift_of_all_cells_V": {"mean": -0.548, "standard_error": 0.073, "cells": 128, "mean_from_the_stack_with_no_layer": -0.284}, "r2SCAN": {"vacuum_step_hafnia_less_silica_eV": -0.622, "slab_gap_eV": 4.167, "highest_filled_state_shares": {"Si": 0.0, "O": 0.89, "Hf": 0.01, "Lu": 0.09, "Ba": 0.01}, "lowest_empty_state_shares": {"Si": 0.05, "O": 0.54, "Hf": 0.3, "Lu": 0.05, "Ba": 0.06}, "threshold_shift_V": -1.161, "largest_force_left_eV_per_angstrom": 0.091, "dopants": {"Ba": {"effective_coordination_number": 5.0, "oxygen_bond_angstrom": 2.656, "share_of_its_oxygens_on_Si": 0.5, "share_of_its_oxygens_on_Hf": 0.42}, "Lu": {"effective_coordination_number": 5.15, "oxygen_bond_angstrom": 2.203, "share_of_its_oxygens_on_Si": 0.41, "share_of_its_oxygens_on_Hf": 0.7}}, "Si_O_Si_bridges": 41, "oxygens_on_one_Si": 14, "O_O_bonds": 0}, "structure_from_the_learned_potentials": {"cell_angstrom": [10.5, 10.5, 29.0], "elements": "Si Si Si O O Si O Si O O O O O Si O Si O Si O O O Si O O Si O O O O O Si Si Si O Si Si O Si O O O O Si O Si O O O O O Si Si O O O Si Si O O O Si O O Si O O O O O O O O O O Hf O Hf Hf Hf O O Hf O O O O O O Hf Hf O Hf Hf O O Hf Hf O O Hf Hf Hf O O O Hf O Hf O Hf Hf O O O O O Hf O O Hf O O O O O O O O O O Hf O O O O O Hf O O Hf O O O Hf Lu Lu O O O O Lu Ba O O O O Lu Lu O Ba O O Lu", "tags": "0111111110000101010111011111001000110011111001111100000000010000100101112111222211211221122121221212212121112212111211221111212112112221212222211111111111111111111", "positions_angstrom": [[6.223, 4.49, 6.393], [5.966, 4.466, 9.404], [8.242, 3.035, 10.468], [3.661, 2.332, 12.172], [10.038, 3.698, 14.495], [1.34, 5.444, 10.754], [1.024, 4.844, 9.266], [7.437, 0.164, 12.327], [0.272, 5.212, 11.916], [4.187, 0.811, 5.743], [7.568, 8.087, 5.844], [6.368, 3.982, 7.921], [7.666, 4.291, 5.645], [4.043, 8.751, 11.682], [9.73, 7.758, 7.326], [4.673, 1.086, 11.861], [4.166, 2.169, 7.937], [6.738, 9.291, 15.159], [9.373, 4.705, 7.58], [8.307, 3.094, 12.059], [3.929, 7.591, 15.966], [2.617, 2.187, 16.899], [4.89, 8.663, 6.198], [3.908, 7.631, 12.808], [7.159, 6.083, 15.276], [5.284, 5.912, 9.469], [6.711, 7.671, 15.242], [7.057, 10.049, 10.825], [3.679, 10.112, 8.036], [10.27, 10.38, 7.053], [7.417, 0.109, 9.323], [9.988, 9.17, 8.067], [6.169, 7.696, 6.653], [6.127, 0.39, 8.218], [5.077, 7.483, 9.23], [4.056, 3.862, 11.615], [9.416, 6.224, 5.296], [9.2, 7.764, 5.791], [9.751, 3.214, 9.894], [2.732, 4.71, 11.26], [4.23, 10.164, 12.514], [2.69, 9.132, 10.813], [2.13, 8.236, 9.557], [8.571, 9.499, 8.744], [10.389, 3.931, 8.592], [3.48, 7.649, 8.769], [7.814, 1.673, 9.664], [7.393, 4.376, 10.131], [1.472, 7.018, 10.394], [5.174, 8.309, 10.611], [9.216, 4.729, 5.95], [3.746, 9.859, 6.416], [6.428, 7.874, 8.277], [5.076, 3.48, 5.788], [2.205, 9.547, 5.876], [0.645, 10.102, 5.72], [0.906, 2.618, 6.051], [0.977, 9.071, 8.687], [0.717, 1.18, 5.248], [4.939, 3.552, 10.274], [3.995, 2.358, 6.317], [5.842, 6.102, 6.355], [2.51, 2.918, 5.925], [4.596, 0.791, 8.699], [5.397, 10.042, 15.765], [0.59, 2.769, 7.671], [10.373, 3.712, 5.374], [4.508, 0.835, 10.274], [10.183, 8.895, 5.025], [7.999, 5.66, 13.925], [6.188, 1.386, 12.42], [4.939, 4.526, 12.783], [9.73, 4.644, 22.153], [4.574, 0.849, 20.317], [7.995, 4.756, 18.369], [10.116, 0.636, 15.17], [0.981, 0.509, 22.446], [6.23, 8.417, 23.543], [2.726, 3.17, 23.545], [6.23, 9.891, 22.154], [4.473, 6.341, 20.257], [9.684, 2.091, 19.739], [6.229, 1.918, 21.96], [0.95, 0.687, 20.262], [0.84, 3.215, 19.704], [4.478, 1.874, 23.918], [0.979, 1.879, 23.918], [6.193, 5.877, 18.418], [4.519, 4.737, 18.676], [9.729, 3.172, 23.545], [2.731, 9.894, 22.159], [7.917, 9.946, 18.576], [6.226, 3.169, 23.545], [6.004, 8.614, 18.358], [0.979, 7.127, 23.919], [9.732, 8.422, 23.547], [4.387, 8.921, 17.221], [2.73, 1.921, 21.96], [3.034, 8.831, 18.705], [4.479, 0.507, 22.445], [4.477, 5.755, 22.438], [6.171, 2.073, 19.816], [6.232, 7.167, 21.956], [4.597, 3.5, 20.171], [7.975, 1.874, 23.916], [9.863, 9.297, 15.984], [2.758, 5.853, 18.361], [1.039, 9.93, 18.562], [7.98, 7.124, 23.912], [0.978, 5.76, 22.442], [6.373, 7.25, 19.859], [0.975, 4.321, 23.972], [0.886, 8.458, 19.933], [7.013, 9.723, 13.623], [1.264, 9.4, 16.614], [4.478, 4.315, 23.966], [9.603, 2.423, 15.879], [8.008, 8.494, 19.997], [9.735, 1.923, 21.962], [2.73, 8.419, 23.545], [0.955, 5.991, 20.335], [6.026, 3.378, 17.978], [9.376, 3.289, 17.749], [7.95, 0.692, 20.258], [7.978, 4.316, 23.968], [9.772, 5.823, 18.407], [9.732, 9.894, 22.158], [9.621, 8.669, 18.034], [10.09, 7.902, 14.671], [6.228, 4.641, 22.153], [2.541, 7.184, 19.857], [7.852, 9.775, 16.28], [4.481, 7.122, 23.912], [2.728, 7.171, 21.958], [9.74, 7.173, 21.959], [8.039, 5.615, 16.52], [7.978, 5.756, 22.441], [3.102, 3.355, 17.98], [2.726, 4.643, 22.157], [7.979, 0.505, 22.445], [4.481, 9.564, 23.97], [7.978, 9.566, 23.971], [0.982, 9.569, 23.975], [9.738, 7.268, 19.779], [2.788, 2.053, 19.869], [5.878, 1.851, 16.414], [9.699, 0.646, 18.231], [7.542, 2.498, 15.268], [3.812, 1.961, 15.871], [1.173, 2.803, 16.493], [10.36, 5.761, 13.937], [0.228, 2.235, 12.484], [7.965, 3.246, 19.873], [6.446, 0.823, 18.168], [5.799, 5.179, 15.169], [7.974, 5.971, 20.234], [3.999, 6.086, 14.283], [0.969, 4.52, 18.133], [8.957, 0.526, 12.383], [2.037, 8.744, 14.244], [1.927, 6.039, 14.385], [2.453, 0.917, 17.949], [6.99, 3.798, 13.567]]}, "structure_after_r2SCAN": {"cell_angstrom": [10.5, 10.5, 29.0], "elements": "Si Si Si O O Si O Si O O O O O Si O Si O Si O O O Si O O Si O O O O O Si Si Si O Si Si O Si O O O O Si O Si O O O O O Si Si O O O Si Si O O O Si O O Si O O O O O O O O O O Hf O Hf Hf Hf O O Hf O O O O O O Hf Hf O Hf Hf O O Hf Hf O O Hf Hf Hf O O O Hf O Hf O Hf Hf O O O O O Hf O O Hf O O O O O O O O O O Hf O O O O O Hf O O Hf O O O Hf Lu Lu O O O O Lu Ba O O O O Lu Lu O Ba O O Lu", "tags": "0111111110000101010111011111001000110011111001111100000000010000100101112111222211211221122121221212212121112212111211221111212112112221212222211111111111111111111", "positions_angstrom": [[6.223, 4.49, 6.393], [5.952, 4.451, 9.405], [8.249, 3.007, 10.449], [3.655, 2.306, 12.15], [9.958, 3.707, 14.396], [1.322, 5.437, 10.717], [1.03, 4.859, 9.218], [7.452, 0.154, 12.23], [0.212, 5.21, 11.832], [4.187, 0.811, 5.743], [7.568, 8.087, 5.844], [6.368, 3.982, 7.921], [7.666, 4.291, 5.645], [4.052, 8.743, 11.647], [9.73, 7.758, 7.326], [4.679, 1.068, 11.847], [4.166, 2.169, 7.937], [6.673, 9.284, 15.006], [9.373, 4.705, 7.58], [8.343, 3.034, 12.034], [3.841, 7.703, 15.806], [2.573, 2.186, 16.661], [4.89, 8.663, 6.198], [3.862, 7.599, 12.732], [7.076, 6.098, 15.12], [5.284, 5.902, 9.471], [6.586, 7.669, 15.072], [7.008, 10.041, 10.759], [3.679, 10.112, 8.036], [10.27, 10.38, 7.053], [7.417, 0.112, 9.29], [9.988, 9.17, 8.067], [6.169, 7.696, 6.653], [6.127, 0.39, 8.218], [5.081, 7.469, 9.221], [4.019, 3.83, 11.568], [9.416, 6.224, 5.296], [9.2, 7.764, 5.791], [9.752, 3.213, 9.877], [2.676, 4.65, 11.228], [4.242, 10.144, 12.498], [2.7, 9.142, 10.783], [2.139, 8.23, 9.541], [8.571, 9.499, 8.744], [10.389, 3.931, 8.592], [3.487, 7.642, 8.75], [7.816, 1.673, 9.614], [7.358, 4.338, 10.167], [1.495, 7.011, 10.385], [5.185, 8.304, 10.589], [9.216, 4.729, 5.95], [3.746, 9.859, 6.416], [6.428, 7.874, 8.277], [5.076, 3.48, 5.788], [2.205, 9.547, 5.876], [0.645, 10.102, 5.72], [0.906, 2.618, 6.051], [0.977, 9.071, 8.687], [0.717, 1.18, 5.248], [4.892, 3.528, 10.219], [3.995, 2.358, 6.317], [5.842, 6.102, 6.355], [2.51, 2.918, 5.925], [4.596, 0.791, 8.699], [5.359, 10.1, 15.561], [0.59, 2.769, 7.671], [10.373, 3.712, 5.374], [4.487, 0.823, 10.266], [10.183, 8.895, 5.025], [7.899, 5.688, 13.756], [6.202, 1.389, 12.361], [4.905, 4.533, 12.7], [9.672, 4.668, 21.911], [4.526, 0.854, 20.07], [7.95, 4.801, 18.179], [10.059, 0.655, 14.942], [0.923, 0.533, 22.204], [6.172, 8.441, 23.301], [2.668, 3.194, 23.303], [6.172, 9.915, 21.912], [4.408, 6.34, 20.021], [9.624, 2.123, 19.495], [6.172, 1.942, 21.718], [0.892, 0.706, 20.004], [0.797, 3.223, 19.466], [4.42, 1.898, 23.676], [0.922, 1.903, 23.676], [6.141, 5.896, 18.192], [4.469, 4.756, 18.444], [9.672, 3.196, 23.304], [2.673, 9.918, 21.918], [7.859, 9.972, 18.358], [6.169, 3.193, 23.303], [5.865, 8.657, 18.156], [0.922, 7.151, 23.677], [9.675, 8.445, 23.305], [4.262, 9.067, 17.036], [2.672, 1.945, 21.718], [2.934, 8.847, 18.525], [4.422, 0.531, 22.203], [4.42, 5.779, 22.197], [6.11, 2.101, 19.583], [6.175, 7.191, 21.714], [4.526, 3.519, 19.94], [7.918, 1.898, 23.674], [9.815, 9.332, 15.79], [2.71, 5.869, 18.108], [0.997, 9.925, 18.367], [7.923, 7.148, 23.67], [0.921, 5.784, 22.2], [6.291, 7.282, 19.619], [0.918, 4.345, 23.73], [0.826, 8.473, 19.745], [7.032, 9.692, 13.487], [1.219, 9.426, 16.394], [4.42, 4.339, 23.724], [9.523, 2.403, 15.743], [7.931, 8.513, 19.746], [9.678, 1.947, 21.72], [2.673, 8.443, 23.303], [0.901, 5.999, 20.088], [5.952, 3.387, 17.762], [9.324, 3.329, 17.568], [7.913, 0.718, 20.02], [7.92, 4.34, 23.726], [9.724, 5.862, 18.188], [9.674, 9.918, 21.916], [9.609, 8.719, 17.847], [10.026, 7.923, 14.502], [6.171, 4.665, 21.911], [2.479, 7.183, 19.627], [7.799, 9.734, 16.12], [4.423, 7.146, 23.67], [2.671, 7.194, 21.716], [9.683, 7.197, 21.717], [8.018, 5.666, 16.328], [7.921, 5.78, 22.199], [3.058, 3.364, 17.727], [2.669, 4.667, 21.915], [7.922, 0.529, 22.203], [4.424, 9.588, 23.728], [7.92, 9.59, 23.729], [0.924, 9.593, 23.733], [9.677, 7.306, 19.554], [2.745, 2.071, 19.624], [5.79, 1.878, 16.2], [9.633, 0.699, 17.95], [7.49, 2.484, 15.112], [3.727, 2.004, 15.577], [1.101, 2.752, 16.309], [10.261, 5.769, 13.835], [0.259, 2.174, 12.47], [7.898, 3.275, 19.658], [6.394, 0.847, 17.937], [5.739, 5.159, 15.087], [7.915, 6.008, 20.004], [3.926, 6.09, 14.232], [0.921, 4.549, 17.912], [8.979, 0.478, 12.205], [1.942, 8.758, 14.032], [1.84, 6.037, 14.284], [2.502, 0.883, 17.689], [6.954, 3.793, 13.435]]}, "run_times": ["melt and quench of 2 cells with the learned potential PET-MAD, 64 runs (163 atoms): 1,997 to 6,034 s each on 4 vCPUs (AMD EPYC, Intel Xeon).", "r²SCAN relaxation, 128 runs (163 atoms): 150 to 2,032 s each on 16 vCPUs (AMD EPYC, Intel Xeon).", "HSE06 single point, 4 runs (163 atoms): 460 to 1,134 s each on 16 vCPUs (AMD EPYC, Intel Xeon)."]}